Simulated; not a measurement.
{"formula": "Ba3Rh2Bi4", "space_group": "C2/m", "property": "Bader charges", "method": {"name": "r²SCAN+rVV10, with Bader's analysis of the density", "program": "our DFT code", "known_error": "In our tests on over 100 crystals, our DFT code's and VASP's mean charges of an element differed by 0.01 e in the median, and by about 0.3 e at most, in perchlorates, where our DFT code's match a calculation with all the electrons."}, "notes": ["Sites are numbered by element in the order of the structure's list, and are given only where an element's atoms differ by 0.05 e or more.", "A Bader charge is not an oxidation state: in a salt it's usually smaller, and in an alloy it also counts how the atoms share the space.", "Our own script averages the atoms' charges, and gives any maximum of the density on a bond between two like atoms of a non-metal or metalloid to those atoms.", "Electrons between the atoms, as in an electride, count as an atom's unless the density has a maximum there.", "The values leave out spin–orbit coupling."], "values": {"mean_charges_e": {"Ba": 1.22, "Rh": -0.66, "Bi": -0.58}, "charges_of_unlike_sites_e": {"Bi1": -0.41, "Bi2": -0.75}, "mean_basin_volumes_Å3": {"Ba": 28.8, "Rh": 23.1, "Bi": 37.3}}, "structure": {"cell": {"a": 12.662, "b": 4.85, "c": 9.516, "beta": 105.25}, "sites": [["Ba", "2a", 0, 0, 0], ["Ba", "4i", 0.3865, 0, 0.312], ["Rh", "4i", 0.2937, 0, 0.6062], ["Bi", "4i", 0.1105, 0, 0.3874], ["Bi", "4i", 0.2875, 0, 0.9017]], "relaxed_in": "r²SCAN+rVV10", "starting_structure": "a calculated one from the Alexandria database"}, "ground_state": {"method": "r²SCAN+rVV10", "program": "our DFT code", "energy_above_hull_meV_per_atom": 54, "magnetic_order": "none"}, "run_times": {"this_property": ["Our DFT code, r²SCAN+rVV10 single point with Bader charges (9 atoms, 384 k-points): 24 s on 16 vCPUs (AMD EPYC)."]}}